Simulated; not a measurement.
{"formula": "KTlCu2Br4", "space_group": "I222", "property": "spin–orbit splittings at the band edges", "method": {"name": "r²SCAN with spin–orbit coupling", "program": "dft", "known_error": "In our tests on 11 semiconductors with no atom heavier than tellurium, r²SCAN's split-off energies were typically 5% under the measured ones (in Carrier and Wei, arXiv:cond-mat/0403409), while its gaps are usually too narrow, and its spin splittings have had only one test against measurement (Sakano et al., arXiv:1205.3005)."}, "notes": ["The bands, and so the gap, were made self-consistent with spin–orbit coupling, with no atom moved.", "Coordinates of k are in the reciprocal axes of the conventional cell.", "The remaining notes are on the crystal's structure and ground state.", "r²SCAN binds monovalent Cu in halides too weakly against divalent Cu and the metal, by 0.3 to 0.5 eV for each Cu atom in our tests against measurement. So it makes the real CuCl, CuBr and CuI unstable, and halides with less Cu too stable.", "r²SCAN+rVV10 puts Cu's and Ag's filled d levels too high, so such a compound's gap is typically 1 to 2 eV too narrow, and can close.", "With spin–orbit coupling a gap in r²SCAN+rVV10 is usually too narrow, so it needn't be nearer the real one than the gap without."], "values": {"r²SCAN_gap_without_the_coupling_eV": 2.53, "r²SCAN_gap_with_the_coupling_eV": 2.21, "valence_top_at": "zone-boundary point k = (1, 0, 0)", "conduction_bottom_at": "near k = (0, 0, 0.88)", "valence_spin_splitting_meV": 0, "valence_spin_splitting_coefficient_α_eV_Å": 0.05, "conduction_spin_splitting_meV": 240, "conduction_spin_splitting_coefficient_α_eV_Å": 1.3}, "structure": {"cell": {"a": 7.757, "b": 7.747, "c": 7.721}, "sites": [["K", "2a", 0, 0, 0], ["Tl", "2c", 0, 0, 0.5], ["Cu", "4j", 0, 0.5, 0.3314], ["Br", "8k", 0.2046, 0.2996, 0.723]], "relaxed_in": "r²SCAN+rVV10", "starting_structure": "a calculated one from the Alexandria database"}, "ground_state": {"method": "r²SCAN+rVV10", "program": "dft", "energy_above_hull_meV_per_atom": 53, "magnetic_order": "none"}, "notes_on_the_results": {"notes": ["Without the coupling, neither edge is a threefold level that lies clear of the other bands, so no split-off energy is given.", "Spins at the valence edge: the band's two branches lie within 1 meV of each other. Near the zone-boundary point k = (1, 0, 0) they part by 2αk, with a linear coefficient α of 0.05 eV Å along [1 0 0] and under 0.05 across it. The spins point towards the point or away from it, in a radial pattern, one way where k lies along [1 0 0] and the other way where it lies across that. Their component along any one axis makes up at most 58% of their squared length, with each direction of k weighted by its splitting squared. Rashba's pattern makes up 0% of the spins' squared length, with the same weights.", "Spins at the conduction edge: the band's two branches lie 237 meV apart. The edge lies 0.102 Å⁻¹ from the zone-boundary point k = (1, 0, 0), where time reversal makes them meet, and 67 meV lower than the band there. Near that point they part by 2αk, with a linear coefficient α of 1.29 eV Å across [0 1 0] and 0.15 along it. The spins keep mostly to one axis, along [1 0 0]. Their component along it makes up 98% of their squared length, with each direction of k weighted by its splitting squared. But the spin–orbit field that splits the branches keeps less to one axis than the spins do, since they follow it more fully along some axes than along others. The field's share, which is the largest α² over the sum of α² along α's three principal axes, is 51%, and counts as the overall share. Rashba's pattern makes up 0% of the spins' squared length, with the same weights."]}, "run_times": {"this_property": ["r²SCAN single point, 2 runs (8 atoms): 12 s (45 k-points) and 16 s (192 k-points) on 4 vCPUs (Intel Xeon).", "r²SCAN single point with band energies, 2 runs (8 atoms, 45 k-points): 12 s (bands at 19 k-points) and 20 s (bands at 51 k-points) on 4 vCPUs (Intel Xeon).", "r²SCAN+SOC single point with band energies (8 atoms, 45 k-points, with a search for the band edges over many further k-points): 15 s on 16 vCPUs (AMD EPYC).", "Together these used 8.0 vCPU-minutes."]}}